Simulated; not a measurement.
{"formula": "Sc3Ga4", "space_group": "Immm", "property": "relaxed structure and formation energy", "method": {"name": "r²SCAN", "program": "dft", "known_error": "On alloys and other crystals with few anions or none in our tests, it missed measured formation enthalpies by 0.05 eV per atom and volumes by 1.5% on average. Its competing phases and elements may have used any of our builds. Put on one zero, their energies agreed within 0.13 meV per atom in nine of ten, but about one magnetic run in fifty ended in another state."}, "notes": ["The hull is built from a list of measured and predicted phases of these elements, in the same method. Most of those were relaxed by a learned potential and then loosely by DFT, which in a few left the potential's cell as it was.", "In our tests the cohesive energies of 22 transition metals missed by 0.4 eV per atom on average, and a compound carries its elements' errors in proportion.", "The states at the Fermi level are averaged over about 0.1 eV.", "A label such as Sc1 counts that element's sites, in the structure's order.", "The formation energy is relative to hcp Sc (ferromagnetic in r²SCAN, unlike the real metal; the moments lower that metal by about 40 meV per Sc atom) and α-Ga.", "Our list of phases has no other structure of this formula, so none was compared.", "r²SCAN can give a metal moments that are too large, or that the real one lacks, and can choose the wrong order."], "caution": "Some of these results are doubtful; see the notes after them.", "structure": {"cell": {"a": 3.479, "b": 4.139, "c": 18.136}, "sites": [["Sc", "2a", 0, 0, 0], ["Sc", "4j", 0.5, 0, 0.3056], ["Ga", "4i", 0, 0, 0.4328], ["Ga", "4j", 0.5, 0, 0.1461]], "relaxed_in": "r²SCAN", "before_relaxation": {"source": "a calculated one from the Alexandria database", "space_group": "Immm", "cell": {"a": 3.421, "b": 4.216, "c": 18.35}, "sites": [["Sc", "2a", 0, 0, 0], ["Sc", "4j", 0.5, 0, 0.3048], ["Ga", "4i", 0, 0, 0.4324], ["Ga", "4j", 0.5, 0, 0.148]]}}, "values": {"formation_energy_eV_per_atom": -0.639, "energy_above_hull_meV_per_atom": 28, "cohesive_energy_eV_per_atom": 3.99, "band_gap_eV": 0.0, "states_at_fermi_level_per_eV_per_atom": 0.48, "unenhanced_sommerfeld_coefficient_mJ_per_K2_per_mol_of_atoms": 1.14, "density_g_per_cm3": 5.26, "volume_Å3_per_atom": 18.65, "magnetic_order": "antiferromagnetic", "kind_of_order_is_decided_in_this_method": false, "net_moment_μB_per_formula_unit": 0.0, "dimensions_of_bonding": 3, "is_polar": false, "nearest_neighbours_Å": {"Ga–Ga": 2.44, "Sc–Ga": 2.84}, "neighbours": {"Sc1": "12 Ga (8 at 2.97 and 4 at 3.17 Å) and 2 Sc at 3.48 Å", "Sc2": "7 Ga (4 at 2.84 and 3 at 2.89 Å) and 6 Sc (4 at 3.37 and 2 at 3.48 Å)", "Ga1": "3 Ga (1 at 2.44 and 2 at 2.52 Å) and 6 Sc (2 at 2.89 and 4 at 2.97 Å)", "Ga2": "2 Ga at 2.52 Å (111° apart) and 7 Sc (4 at 2.84, 1 at 2.89 and 2 at 3.17 Å)"}, "lowest_mixture_of_other_formulas": [{"formula": "Sc3Ga5", "space_group": "Pnma", "share_of_atoms": 0.571, "formation_energy_eV_per_atom": -0.655, "structure_is_from": "the Materials Project"}, {"formula": "ScGa", "space_group": "Cmcm", "share_of_atoms": 0.429, "formation_energy_eV_per_atom": -0.683, "structure_is_from": "the Materials Project"}], "energy_above_that_mixture_meV_per_atom": 28}, "notes_on_the_results": {"notes": ["DFT reaches this structure both by itself and after a learned potential has taken the relaxation's first steps. No distortion of lower symmetry was looked for, except any that an order of spins or orbitals brings, so the crystal may be unstable against one.", "The magnetic order is undecided, since the lowest states are too close to rank with confidence."]}, "run_times": {"relaxation_and_ground_state": ["The learned potential PET-MAD, first guess at the structure, which DFT may not use (7 atoms): 14 s on 4 vCPUs (AMD EPYC).", "r²SCAN single point, 12 runs: from 6 s (7 atoms, 240 k-points, light settings) to 1.8 min (14 atoms, 120 k-points, spin-polarised, light settings) on 4 vCPUs, summing to 6.6 min.", "r²SCAN single point, 6 runs (spin-polarised): from 12 s (7 atoms, 675 k-points) to 39 s (14 atoms, 144 k-points, light settings) on 16 vCPUs (AMD EPYC), summing to 2.4 min.", "r²SCAN relaxation, 3 runs (7 atoms, spin-polarised): from 11 s (128 k-points, 4 steps) to 43 s (288 k-points, 5 steps) on 4 vCPUs, summing to 91 s.", "r²SCAN relaxation, 2 runs (spin-polarised, 5 steps): 35 s (14 atoms, 360 k-points) and 43 s (7 atoms, 675 k-points) on 16 vCPUs.", "r²SCAN single point (14 atoms, 200 k-points, spin-polarised, light settings): 42 s on 16 vCPUs (AMD EPYC).", "r²SCAN single point with band energies (14 atoms, 360 k-points, bands at 184 k-points, spin-polarised): 94 s on 16 vCPUs (Intel Xeon).", "Together these used 2.2 vCPU-hours."]}}